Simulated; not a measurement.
{"formula": "ZrMnP", "space_group": "Pnma", "property": "relaxed structure and formation energy", "method": {"name": "r²SCAN", "program": "dft", "known_error": "On magnetic metals in our tests, it missed measured formation enthalpies by 0.08 eV per atom and volumes by 2% on average. Its competing phases and elements may have used any of our builds. Put on one zero, their energies agreed within 0.13 meV per atom in nine of ten, but about one magnetic run in fifty ended in another state."}, "notes": ["A learned potential took the relaxation's first steps, and DFT finished it. No distortion of lower symmetry was looked for, except any that an order of spins or orbitals brings, so the crystal may be unstable against one.", "The hull is built from a list of measured and predicted phases of these elements, in the same method. Most of those were relaxed by a learned potential and then loosely by DFT, which in a few left the potential's cell as it was.", "In our tests the cohesive energies of 22 transition metals missed by 0.4 eV per atom on average, and a compound carries its elements' errors in proportion.", "The states at the Fermi level are averaged over about 0.1 eV.", "r²SCAN can give a metal moments that are too large, or that the real one lacks, and can choose the wrong order."], "caution": "Some of these results are doubtful; see the notes after them.", "structure": {"cell": {"a": 6.451, "b": 3.631, "c": 7.586}, "sites": [["Zr", "4c", 0.033, 0.25, 0.1761], ["Mn", "4c", 0.1346, 0.25, 0.5598], ["P", "4c", 0.2652, 0.25, 0.8721]], "relaxed_in": "r²SCAN", "before_relaxation": {"source": "a calculated one from the Materials Project", "space_group": "Pnma", "cell": {"a": 6.448, "b": 3.631, "c": 7.588}, "sites": [["Zr", "4c", 0.033, 0.25, 0.1761], ["Mn", "4c", 0.1348, 0.25, 0.5599], ["P", "4c", 0.2651, 0.25, 0.8723]]}}, "values": {"formation_energy_eV_per_atom": -1.096, "energy_above_hull_meV_per_atom": 0, "cohesive_energy_eV_per_atom": 5.2, "band_gap_eV": 0.0, "states_at_fermi_level_per_eV_per_atom": 0.27, "unenhanced_sommerfeld_coefficient_mJ_per_K2_per_mol_of_atoms": 0.63, "density_g_per_cm3": 6.62, "volume_Å3_per_atom": 14.81, "magnetic_order": "ferromagnetic", "kind_of_order_is_decided_in_this_method": false, "net_moment_μB_per_formula_unit": 2.1, "dimensions_of_bonding": 3, "is_polar": false, "nearest_neighbours_Å": {"Mn–P": 2.4, "Zr–P": 2.67}, "neighbours": {"Zr": "5 P (2 at 2.67, 2 at 2.68 and 1 at 2.75 Å), 6 Mn at 2.91 to 3.13 Å and 4 Zr (2 at 3.26 and 2 at 3.42 Å)", "Mn": "4 P (2 at 2.40, 1 at 2.44 and 1 at 2.51 Å), 2 Mn at 2.67 Å and 6 Zr at 2.91 to 3.13 Å [MnP₄ tetrahedron, angles 97 to 118°]", "P": "4 Mn (2 at 2.40, 1 at 2.44 and 1 at 2.51 Å) and 5 Zr (2 at 2.67, 2 at 2.68 and 1 at 2.75 Å)"}, "lowest_mixture_of_other_formulas": [{"formula": "ZrP", "space_group": "P6_3/mmc", "share_of_atoms": 0.667, "formation_energy_eV_per_atom": -1.557, "structure_is_from": "the Materials Project"}, {"formula": "Mn", "share_of_atoms": 0.333}], "energy_above_that_mixture_meV_per_atom": -58}, "measured": ["The measured magnetic order is ferromagnetic, down to 50 K, by magnetometry, on a single crystal (Lamichhane et al., arXiv:1612.03166, 2016).", "The measured net moment is 1.9 μB per formula unit, at 50 K, by magnetometry, on a single crystal (Lamichhane et al., arXiv:1612.03166, 2016).", "The measured Curie temperature is about 370 K, from Arrott plots of the magnetisation, on a single crystal (Lamichhane et al., arXiv:1612.03166, 2016).", "The measured anomalous Hall conductivity is about 900 S/cm, in size, the intrinsic part, by scaling of the Hall resistivity, on a single crystal (Singh et al., Advanced Materials, 2021).", "A real order can be non-collinear, or repeat over a longer distance than any of the few arrangements that are calculated.", "A measured moment includes the orbital part, which a calculation without spin–orbit coupling leaves out.", "Measured: net moment 0.633 μB/atom (at 50 K, by magnetometry, on a single crystal).", "Measured: saturation moment per atom 0.6 μB (orthorhombic TiNiSi-type, 2 K, magnetometry).", "Measured: saturation moment per atom 0.6333 μB (orthorhombic TiNiSi-type, single crystal, 50 K, magnetometry)."], "notes_on_the_results": {"notes": ["Through its 5 P, Zr shares edges with 6 Zr and 6 Mn, and corners with 8 Zr (Zr–P–Zr 137°) and 8 Mn. Through its 4 P, Mn shares edges with 6 Zr and 2 Mn, and corners with 8 Zr and 8 Mn (Mn–P–Mn 99 to 131°).", "The formation energy is relative to ω-Zr (lower in r²SCAN than its usual form), antiferromagnetic δ-Mn (lower in r²SCAN than its usual form) and black P (measured enthalpies usually start from red P or else from white P, which lies higher).", "Learned potentials relaxed some other structures of this formula and put them higher, and DFT didn't calculate them, so one may still be lower. The nearest is in space group P-62m, and is estimated to lie about 40 meV per atom higher.", "The relaxed crystal is itself among the listed phases, one from the Materials Project, and the Materials Project or the COD lists a sample in its space group.", "The magnetic order is undecided, since the lowest states are too close to rank with confidence.", "Its electrons could fill whole bands, but these overlap the next by at least 0.78 eV."]}, "run_times": {"relaxation_and_ground_state": ["r²SCAN single point, 17 runs: from 12 s (12 atoms, 270 k-points, light settings) to 63 s (24 atoms, 144 k-points, spin-polarised, light settings) on 4 vCPUs, summing to 8.6 min.", "r²SCAN single point, 4 runs (spin-polarised): from 6 s (12 atoms, 270 k-points, light settings) to 14 s (12 atoms, 480 k-points) on 16 vCPUs (AMD EPYC), summing to 38 s.", "r²SCAN single point (24 atoms, 128 k-points, spin-polarised, light settings): 3 s on one H100 GPU.", "r²SCAN relaxation, 2 runs (12 atoms, 224 k-points, spin-polarised): 4 s (5 steps) and 4 s (6 steps) on one H100 GPU.", "r²SCAN relaxation (12 atoms, 224 k-points, spin-polarised, 6 steps): 18 s on 16 vCPUs (AMD EPYC).", "r²SCAN single point, 2 runs (12 atoms, spin-polarised, light settings): 39 s (216 k-points) and 42 s (240 k-points) on 4 vCPUs (AMD EPYC 9R45).", "r²SCAN single point with band energies (12 atoms, 500 k-points, bands at 226 k-points, spin-polarised): 17 s on 16 vCPUs (AMD EPYC).", "r²SCAN single point with band energies, 2 runs (12 atoms, 500 k-points, bands at 346 k-points, spin-polarised): 4 s each on one H100 GPU.", "r²SCAN single point with band energies, 2 runs (12 atoms, 500 k-points, bands at 25 k-points, spin-polarised): 32 to 37 s each on 4 vCPUs (AMD EPYC 9R45).", "Together these used 64 vCPU-minutes and 19 s of an H100."]}}